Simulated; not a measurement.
{"formula": "Pd4Au", "space_group": "Immm", "property": "Bader charges", "method": {"name": "r²SCAN, with Bader's analysis of the density", "program": "our DFT code", "known_error": "In our tests on over 100 crystals, our DFT code's and VASP's mean charges of an element differed by 0.01 e in the median, and by about 0.3 e at most, in perchlorates, where our DFT code's match a calculation with all the electrons."}, "notes": ["A Bader charge is not an oxidation state: in a salt it's usually smaller, and in an alloy it also counts how the atoms share the space.", "Our own script averages the atoms' charges, and gives any maximum of the density on a bond between two like atoms of a non-metal or metalloid to those atoms.", "Electrons between the atoms, as in an electride, count as an atom's unless the density has a maximum there.", "The values leave out spin–orbit coupling."], "caution": "The crystal's structure or ground state is in some doubt; see the notes after the results.", "values": {"mean_charges_e": {"Pd": 0.03, "Au": -0.12}, "mean_basin_volumes_Å3": {"Pd": 15.1, "Au": 17.1}}, "structure": {"cell": {"a": 2.804, "b": 3.929, "c": 14.032}, "sites": [["Pd", "4i", 0, 0, 0.2016], ["Pd", "4i", 0, 0, 0.3973], ["Au", "2a", 0, 0, 0]], "relaxed_in": "r²SCAN", "starting_structure": "a calculated one from the Alexandria database"}, "ground_state": {"method": "r²SCAN", "program": "our DFT code", "energy_above_hull_meV_per_atom": 13, "magnetic_order": "ferromagnetic", "kind_of_order_is_decided_in_this_method": false}, "notes_on_the_results": {"notes": ["The remaining notes are on the crystal's structure and ground state.", "The magnetic order is undecided, since the lowest states are too close to rank with confidence. DFT often gives a metal weak moments that the real one lacks, so this one's may not be real."]}, "run_times": {"this_property": ["Our DFT code, r²SCAN single point with Bader charges (5 atoms, 1,200 k-points, spin-polarised): 57 s on 4 vCPUs (AMD EPYC)."]}}